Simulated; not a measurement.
{"formula": "Ba3InCmS6", "space_group": "R-3c", "property": "electric field gradients and quadrupole couplings", "method": {"name": "r²SCAN+rVV10", "program": "dft", "known_error": "In our tests on 74 crystals, none a known magnet or with a U, 83 quadrupole couplings lay typically 10% from the measured ones, but small ones can be far off, and in four salts with nearly degenerate d orbitals Fe's Mössbauer splittings were mostly 1.6 to 3 times too large."}, "notes": ["The gradients are for atoms at rest. Vzz is the tensor's principal value of largest size. A coupling is the size of eQVzz/h, for the isotope's tabulated quadrupole moment Q (Stone, IAEA, INDC(NDS)-0833, 2021).", "Spin–orbit coupling is left out, which can move the gradients at and beside In and Cm. In our tests it moved some heavy elements' by next to nothing, and Bi's in Bi₂Se₃ by over half.", "The gradients are those of the magnetic state, whose order, uneven filling of the orbitals or slight distortion can give a site a gradient or an asymmetry that the structure's symmetry forbids. Where it makes a site's atoms differ, the largest is given. An NQR line leaves out the hyperfine field of that order, which would split it.", "The remaining notes are on the crystal's structure and ground state.", "Nearly all the compounds of Cm from which the hull is built are copies of like elements' compounds, so a missing competing phase is likelier than usual.", "The gap in r²SCAN+rVV10 is typically 20 to 30% too narrow, by our tests.", "r²SCAN+rVV10 can choose the wrong magnetic order, or give one to a crystal that really has none."], "caution": "The crystal's structure or ground state is in some doubt; see the notes after the results.", "values": {"sites": {"Ba": {"Vzz_1e21_V_per_m2": 4.51, "asymmetry": 0.14, "isotope": "137Ba", "quadrupole_coupling_size_MHz": 25.7, "highest_NQR_line_MHz": 12.9}, "In": {"Vzz_1e21_V_per_m2": -1.75, "asymmetry": 0.0, "Vzz_axis": "along c", "isotope": "115In", "quadrupole_coupling_size_MHz": 32.7, "highest_NQR_line_MHz": 5.45}, "Cm": {"Vzz_1e21_V_per_m2": null}, "S": {"Vzz_1e21_V_per_m2": 4.88, "asymmetry": 0.18, "isotope": "33S", "quadrupole_coupling_size_MHz": 8.19, "highest_NQR_line_MHz": 4.12}}}, "structure": {"cell": {"a": 12.116, "c": 13.904}, "sites": [["Ba", "18e", 0.3802, 0, 0.25], ["In", "6b", 0, 0, 0], ["Cm", "6a", 0, 0, 0.25], ["S", "36f", 0.0274, 0.1848, 0.3846]], "relaxed_in": "r²SCAN+rVV10", "starting_structure": "a guess, made by putting other elements into another crystal's structure, with its cell estimated from like compounds, by learned potentials and a fit to DFT's volumes"}, "ground_state": {"method": "r²SCAN+rVV10", "program": "dft", "energy_above_hull_meV_per_atom": 0, "magnetic_order": "antiferromagnetic", "kind_of_order_is_decided_in_this_method": false}, "notes_on_the_results": {"notes": ["In 10²¹ V/m², Vzz comes out as −33.5 (asymmetry 0.00) at Cm. That isn't given as a value, since the f shell may be partly filled, and this calculation can't be relied on for which of its orbitals are filled.", "By Löwdin's projections, In's p orbital along the axis of Vzz holds 0.55 electrons, and the two across it 0.54 each on average. These counts move charge from anions to cations, so they compare only between sites with like neighbours, and to about 0.03 electron. In our tests an imbalance of under 0.2 electron followed the gradient poorly.", "The remaining notes are on the crystal's structure and ground state.", "The magnetic order is undecided, since the lowest states are too close to rank with confidence."]}, "run_times": {"this_property": ["r²SCAN+rVV10 single point with electric field gradients (22 atoms, 80 k-points, spin-polarised): 48 s on 16 vCPUs (Intel Xeon).", "r²SCAN+rVV10 single point (22 atoms, 80 k-points, spin-polarised): 61 s on 16 vCPUs (Intel Xeon).", "Together these used 29 vCPU-minutes."]}}